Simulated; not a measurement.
{"title": "On ScF₃(100) at its fivefold site, AlCl(CH₃)₂ hands one CH₃ to one Sc atom, and leaves with one of the surface's halogen atoms", "sort": "barrier of a ligand exchange", "process": "A model of a step in thermal atomic layer etching. Materials and reagents are varied systematically, so this pair needn't be a known or workable etch.", "equation": "F* + AlCl(CH₃)₂ → CH₃* + AlFCl(CH₃)", "notation": "A star marks what is bound to the surface. Each gas is the one written molecule, though some would condense or form dimers, as those of Al and Ga do strongly.", "surface": "ScF₃(100) at its fivefold site. The reacting atom is one of the top Sc atoms, chosen for its low coordination. It starts with 5 F as neighbours, of which no F is terminal. Only paths that hand the ligand to that atom were searched.", "series": [{"series": "On fluorides and fluorinated surfaces, AlCl(CH₃)₂ hands one CH₃ to a metal atom, and leaves with one of the surface's halogen atoms", "what_changes": "the surface", "here": "ScF₃(100) at its fivefold site"}, {"series": "On ScF₃(100) at its fivefold site, a reagent hands one CH₃ to one Sc atom, and leaves with one of the surface's halogen atoms", "what_changes": "the reagent", "here": "AlCl(CH₃)₂"}, {"series": "On ScF₃(100) at its fivefold site, a compound of Al hands one CH₃ to one Sc atom, and leaves with one of the surface's halogen atoms", "what_changes": "the ligands that stay", "here": "AlCl(CH₃)₂"}, {"series": "On ScF₃(100) at its fivefold site, AlCl(CH₃)₂ hands one CH₃ after another to one Sc atom", "what_changes": "the number that the atom has already", "here": 0}], "method": {"slab": "The slab was cut from the crystal, at r²SCAN+rVV10's lattice, as a stoichiometric and nonpolar one whose ending the learned potential PET-MAD chose. Both its sides were relaxed in r²SCAN+rVV10 before its lowest atoms were held. For this record DFT relaxed all but the 35 held atoms of the slab's 120 (Sc₃₀F₉₀), in a periodic cell of 12.72 by 12.72 Å at 90° (1.62 nm²) that is 27.5 Å high.", "dft": "Plane-wave PAW DFT in our DFT code, with a cutoff of 570 eV (around which the plane waves fade out), the Γ point alone, Gaussian smearing of 0.02 eV and a dipole correction. Each gas is one molecule in a box, at the same cutoff. Structures were converged on r²SCAN+rVV10's own forces, to 0.03 eV/Å unless a doubt says otherwise, by our optimiser, in which a learned potential only chooses the next point. Each energy is then a single point with a search for lower electronic states, magnetic ones included. The values in HSE06-D3(BJ), rev-vdW-DF2, RPBE and ωB97M-V are such single points on r²SCAN+rVV10's structures, and not those methods' own minima or saddles. RPBE has no dispersion term, so can put a state that dispersion binds, as it does a large adsorbed molecule, far too high. VASP 6.6.1 repeated r²SCAN+rVV10's single points, with its own PAW datasets and a cutoff of 600 eV.", "search": "Paths were searched with the potential PET-MAD (PET-MAD-S 1.6, learned from r²SCAN without spin), with D3(BJ) added. From 32 choices of reacting atoms it relaxed 258 poses with the bonds half made, tried to climb from 51 of them to saddles, and drove the bonds from 20 other starts, and found 28 paths, repeats included. The choices were of these sorts: Al goes to a bridging F of the same Sc atom; Al goes to a terminal F that isn't bonded to that Sc atom. 5 of the lowest paths were then tried in DFT. The record gives one that runs downhill from the gas if there is one, and otherwise the lowest, preferring those without side reactions. Each saddle has a negative curvature in DFT, and was followed down on both sides. A lower path, or another reaction altogether, may exist. Any barrier between the gas and the path's start wasn't searched for in DFT. Where a path's products lie above its saddle, it was ranked mostly by their energy in the potential. The potential also searched for deeper bound states, from about 30 starts in which the ligand had already passed. In r²SCAN+rVV10, none had a rise to the products over 0.1 eV above the path's largest.", "zero_point_terms": "They are harmonic, from the vibrations of 19 atoms at and around the reacting bonds, with all the others held. None is given for a value whose free molecule isn't wholly among those atoms.", "warnings": "The optimiser's points go through the program's interface for dynamics, which can warn of a trajectory's energy whenever the search jumps to an unrelated structure. A real change of electronic state at a given structure shows against its single point, and is then listed as a doubt."}, "known_errors": ["This sort missed our check against the temperatures at which chlorosilanes begin to exchange Cl for F on fluoride powders, which tests only an order. Over 14 cases, the path's highest point over the free reagent in r²SCAN+rVV10 put 16 of 22 like pairs (73%) in the measured order, where the mark was 75% and chance gives 50%. No other reagent or sort of surface was tested. Si(CH₃)₄, which doesn't react, lay above SiCl₄ on 5 of the 5 fluorides that have both values, where the mark was 5 of 6. No single step's measured barrier was found.", "A search with twice the effort and another seed led DFT to a highest saddle or a product over 0.1 eV lower in 8 of 28 repeated cases (by up to 1.19 eV), and to another sort of outcome in 3. On bare oxides alone, it found a lower one in 4 of 7. A finer k-mesh changed 14 cases' energies by 0.003 eV on average (0.4% of their mean size), and by at most 0.01.", "Molecules and crystals passed our check of the changes between like cases, against measured or tabulated enthalpies, which include the vibrations that these energies lack. r²SCAN+rVV10's mean errors, with their shares of the enthalpies' mean size, were 0.17 eV (5%) for 19 sublimations of halides, 0.10 eV (9%) for 13 gaseous dimers and adducts, 0.31 eV (33%) for 9 gas reactions that each exchange two to four F for Cl (half of it from InF₃ alone) and 0.33 eV (35%) for 4 reactions that form gaseous acetylacetonates. In the first two groups its values mostly lie above the enthalpies. On r²SCAN+rVV10's structures the four shares were 4, 8, 50 and 52% in HSE06-D3(BJ); 11, 10, 39 and 46% in rev-vdW-DF2; 43, 42, 41 and 53% in RPBE; 4, 5, 35 and 24% in ωB97M-V.", "Energies are electronic ones, extrapolated to no smearing, with no zero-point, thermal or entropy terms and no spin–orbit coupling. They hold for this slab and coverage, and the slab's size wasn't varied for this case."], "doubts": ["Some of these results are doubtful; see the notes after them."], "reacting_bonds": {"site_and_mechanism": "Al goes to a terminal F that isn't bonded to that Sc atom", "bonds_to_form": ["C127–Sc23", "Al121–F111"], "bonds_to_break": ["Al121–C127"], "bonds_free_to_break_or_stay": ["F111–Sc22"]}, "outcome": "One saddle was found on the path. The step's largest rise is from the adsorbed complex to the products apart.", "values": [{"quantity": "barrier", "definition": "The energy of the saddle less that of the adsorbed complex. The path itself starts 0.44 eV above the latter, and no barrier between those two was calculated.", "eV": {"r²SCAN+rVV10": 0.73, "HSE06-D3(BJ)": 0.81, "rev-vdW-DF2": 0.81, "RPBE": 0.98, "ωB97M-V": 0.71, "r²SCAN+rVV10 in VASP": 0.74}, "agreement": "The slab's 4 methods with dispersion span 0.10 eV, or 14% of r²SCAN+rVV10's value.", "zero_point_term_to_add_eV": {"r²SCAN+rVV10": 0.0}}, {"quantity": "saddle's energy from the gas", "definition": "The energy of the saddle less that of the reactants apart. It's negative where the saddle lies below the gas's level.", "eV": {"r²SCAN+rVV10": -1.63, "HSE06-D3(BJ)": -1.43, "rev-vdW-DF2": -1.12, "RPBE": 0.09, "ωB97M-V": -1.62, "r²SCAN+rVV10 in VASP": -1.63}, "agreement": "The slab's 4 methods with dispersion agree on the sign, and span 0.51 eV, or 31% of r²SCAN+rVV10's value. RPBE, without dispersion, has the opposite sign to r²SCAN+rVV10."}, {"quantity": "reverse barrier", "definition": "The energy of the saddle less that of the path's end.", "eV": {"r²SCAN+rVV10": 0.17, "HSE06-D3(BJ)": 0.19, "rev-vdW-DF2": 0.18, "RPBE": 0.25, "ωB97M-V": 0.21, "r²SCAN+rVV10 in VASP": 0.17}, "agreement": "The slab's 4 methods with dispersion span 0.04 eV, or 24% of r²SCAN+rVV10's value.", "zero_point_term_to_add_eV": {"r²SCAN+rVV10": 0.02}}, {"quantity": "largest rise", "definition": "Each method's own largest rise from one state to a later one, between the reactants and the products, among the states that it calculated. In r²SCAN+rVV10 it's from the adsorbed complex to the products apart.", "eV": {"r²SCAN+rVV10": 3.65, "HSE06-D3(BJ)": 3.53, "rev-vdW-DF2": 3.2, "RPBE": 2.24, "ωB97M-V": 3.61, "r²SCAN+rVV10 in VASP": 3.65}, "agreement": "The slab's 4 methods with dispersion span 0.45 eV, or 12% of r²SCAN+rVV10's value."}, {"quantity": "adsorption energy", "definition": "The energy of the adsorbed complex less that of the reactants apart. It's negative where the gas binds. That state is a chemically bound adduct, with Al121–F115 formed. Only places near the reacting sites were searched.", "eV": {"r²SCAN+rVV10": -2.36, "HSE06-D3(BJ)": -2.24, "rev-vdW-DF2": -1.93, "RPBE": -0.89, "ωB97M-V": -2.33, "r²SCAN+rVV10 in VASP": -2.36}, "agreement": "The slab's 4 methods with dispersion agree on the sign, and span 0.43 eV, or 18% of r²SCAN+rVV10's value. RPBE, without dispersion, has the same sign as r²SCAN+rVV10."}, {"quantity": "reaction energy", "definition": "The energy of the products apart less that of the reactants apart. It's negative where the step releases energy. The surface after was relaxed from this path's end, and may not be in its lowest form.", "eV": {"r²SCAN+rVV10": 1.29, "HSE06-D3(BJ)": 1.29, "rev-vdW-DF2": 1.27, "RPBE": 1.35, "ωB97M-V": 1.28, "r²SCAN+rVV10 in VASP": 1.28}, "agreement": "The slab's 4 methods with dispersion agree on the sign, and span 0.02 eV, or 2% of r²SCAN+rVV10's value. RPBE, without dispersion, has the same sign as r²SCAN+rVV10."}, {"quantity": "reaction energy before anything leaves", "definition": "The energy of the path's end less that of the reactants apart.", "eV": {"r²SCAN+rVV10": -1.8, "HSE06-D3(BJ)": -1.62, "rev-vdW-DF2": -1.29, "RPBE": -0.16, "ωB97M-V": -1.83, "r²SCAN+rVV10 in VASP": -1.8}, "agreement": "The slab's 4 methods with dispersion agree on the sign, and span 0.54 eV, or 30% of r²SCAN+rVV10's value. RPBE, without dispersion, has the same sign as r²SCAN+rVV10."}, {"quantity": "desorption energy of what leaves", "definition": "The energy of the products apart less that of the path's end. It includes the surface's relaxation afterwards, and no barrier to it was searched for.", "eV": {"r²SCAN+rVV10": 3.08, "HSE06-D3(BJ)": 2.91, "rev-vdW-DF2": 2.57, "RPBE": 1.51, "ωB97M-V": 3.11, "r²SCAN+rVV10 in VASP": 3.08}, "agreement": "The slab's 4 methods with dispersion agree on the sign, and span 0.54 eV, or 18% of r²SCAN+rVV10's value. RPBE, without dispersion, has the same sign as r²SCAN+rVV10."}, {"quantity": "reaction energy once the surface has settled", "definition": "The same equation's energy, with the surface after in the lowest form that a separate search found for the ligand on that atom. It was relaxed by DFT, at a cutoff of 570 eV throughout, and no path to it was calculated. This record's doubts don't cover that form. r²SCAN+rVV10 chose that product, and in RPBE the path's own is lower.", "eV": {"r²SCAN+rVV10": 0.79, "rev-vdW-DF2": 0.99, "RPBE": 1.6, "HSE06-D3(BJ)": 1.09, "ωB97M-V": 0.79}, "agreement": "The slab's 4 methods with dispersion agree on the sign, and span 0.30 eV, or 38% of r²SCAN+rVV10's value. RPBE, without dispersion, has the same sign as r²SCAN+rVV10."}], "rate_constants": {"about": "log₁₀ of rates in s⁻¹ over one saddle at one site, by harmonic transition-state theory. Each takes its method's energies, and r²SCAN+rVV10's quantum vibrations of the atoms that the zero-point terms cover, with those under 50 cm⁻¹ raised to that. The spread is that of the methods with dispersion. It isn't the whole error, since tunnelling, other paths, anharmonic motion and the other atoms' entropy are left out. None is given where a barrier is too low for the theory, or from a molecule that the method binds by under 3kT. They haven't been checked against measurements, and aren't rates of growth or etching.", "tables": [{"of": "From the adsorbed complex over the saddle. The molecule can desorb instead, so this doesn't rank gases by how readily they react. The products lie above this saddle, so the whole step can be far slower.", "rates": [{"celsius": 150, "log10_per_second": {"r²SCAN+rVV10": 2.7, "HSE06-D3(BJ)": 1.8, "rev-vdW-DF2": 1.7, "RPBE": -0.2, "ωB97M-V": 3.0}, "spread_in_decades": 1.3}, {"celsius": 250, "log10_per_second": {"r²SCAN+rVV10": 4.3, "HSE06-D3(BJ)": 3.6, "rev-vdW-DF2": 3.6, "RPBE": 2.0, "ωB97M-V": 4.6}, "spread_in_decades": 1.0}, {"celsius": 350, "log10_per_second": {"r²SCAN+rVV10": 5.4, "HSE06-D3(BJ)": 4.8, "rev-vdW-DF2": 4.8, "RPBE": 3.5, "ωB97M-V": 5.6}, "spread_in_decades": 0.8}]}, {"of": "Backwards from the path's end over the saddle. The molecule can desorb instead, so this doesn't rank gases by how readily they react.", "rates": [{"celsius": 150, "log10_per_second": {"r²SCAN+rVV10": 9.7, "HSE06-D3(BJ)": 9.5, "rev-vdW-DF2": 9.7, "RPBE": 8.8, "ωB97M-V": 9.3}, "spread_in_decades": 0.4}, {"celsius": 250, "log10_per_second": {"r²SCAN+rVV10": 10.2, "HSE06-D3(BJ)": 10.0, "rev-vdW-DF2": 10.1, "RPBE": 9.4, "ωB97M-V": 9.8}, "spread_in_decades": 0.4}, {"celsius": 350, "log10_per_second": {"r²SCAN+rVV10": 10.4, "HSE06-D3(BJ)": 10.3, "rev-vdW-DF2": 10.4, "RPBE": 9.8, "ωB97M-V": 10.2}, "spread_in_decades": 0.2}]}]}, "notes": ["The potential also found a route to the products apart with no saddle, whose top it puts at +0.7 eV, so the gas may be able to leave without crossing this one.", "The bond Al121–F111 is already made at the path's start, so the reagent is chemically bound there, and any barrier to that bond's forming is unknown."], "states": {"about": "All of these are r²SCAN+rVV10's, unless a key names another method. An atom's number is its place in the cell, and a bonded neighbour is any atom within about 1.3 times the sum of the covalent radii, which at a saddle can be a mere contact. Energies count from the surface before the step, with any arriving gas far away. An imaginary wavenumber is from DFT's curvature along a direction that the optimiser's model gave, so its size is a lower limit. Stiff vibrations are the harmonic ones above 1300 cm⁻¹, of the atoms around the reacting bonds alone. A slab's gap and edges are those of the whole thin slab at its k-points, surface states and underside included, so they aren't the material's own. Where a molecule has no bound empty level, its LUMO is a state of its box. The dipole is the whole cell's, and is positive where its positive end is on top.", "in_order": [{"state": "the surface before the step", "is": "a minimum", "lengths_Å": {"F111–Sc22": 1.83}, "bonded_neighbours_Å": {"Sc22": "F111 1.83, F97 2.07, F91 2.07, F95 2.07, F96 2.07, F67 2.15", "Sc23": "F70 1.92, F97 1.98, F98 1.99, F99 1.99, F92 1.99", "F111": "Sc22 1.83"}, "bader_charges_e": {"Sc22": 2.25, "Sc23": 2.27, "F111": -0.69}, "gap_eV": {"r²SCAN+rVV10": 5.96, "HSE06-D3(BJ)": 7.66}, "band_edges_from_the_vacuum_eV": {"r²SCAN+rVV10": {"highest_filled": -10.08, "lowest_empty": -4.12}, "HSE06-D3(BJ)": {"highest_filled": -11.18, "lowest_empty": -3.52}}, "dipole_e_Å": 0.01}, {"state": "the arriving gas", "is": "a molecule of AlC₂H₆Cl", "lengths_Å": {"Al121–C127": 1.94}, "stiff_vibrations_per_cm": [1443, 1444, 3019, 3086, 3107], "bonded_neighbours_Å": {"Al121": "C127 1.94, C123 1.94, Cl122 2.11", "C127": "H128 1.09, H129 1.09, H130 1.09, Al121 1.94"}, "bader_charges_e": {"Al121": 2.36, "C127": -0.77}, "homo_lumo_gap_eV": {"r²SCAN+rVV10": 5.82, "HSE06-D3(BJ)": 6.49}}, {"state": "the adsorbed complex", "is": "a minimum off the path, the lowest that was found with the gas whole, which may lie at another site", "energy_eV": -2.36, "lengths_Å": {"Al121–C127": 1.93, "Al121–F115": 1.79, "Cl122–Sc29": 2.6}, "stiff_vibrations_per_cm": [1444, 1448, 3018, 3093, 3098], "bonded_neighbours_Å": {"Sc29": "F88 1.99, F109 2.01, F104 2.01, F91 2.01, F110 2.05, Cl122 2.60", "F115": "Al121 1.79, Sc30 2.02", "Al121": "F115 1.79, C127 1.93, C123 1.99, Cl122 2.28", "Cl122": "Al121 2.28, Sc29 2.60", "C127": "H130 1.09, H128 1.09, H129 1.09, Al121 1.93"}, "bader_charges_e": {"Sc29": 2.26, "F115": -0.85, "Al121": 2.44, "Cl122": -0.8, "C127": -0.76, "sum over the atoms from the gas": 0.16}, "gap_eV": {"r²SCAN+rVV10": 3.65, "HSE06-D3(BJ)": 4.93}, "dipole_e_Å": 0.35, "other_bonds_since_the_reactants": "Sc23–C123, Sc29–Cl122 and F115–Al121 formed"}, {"state": "the path's start", "is": "a minimum", "energy_eV": -1.92, "lengths_Å": {"C127–Sc23": 2.49, "Al121–F111": 1.94, "Al121–C127": 2.02, "F111–Sc22": 2.03}, "other_bonds_since_the_reactants": "Sc23–H129, Sc29–Cl122 and F115–Al121 formed"}, {"state": "the saddle", "is": "a saddle", "energy_eV": -1.63, "lengths_Å": {"C127–Sc23": 2.24, "Al121–F111": 1.82, "Al121–C127": 2.71, "F111–Sc22": 2.11}, "angles_deg": {"Al121–C127–Sc23": 118, "C127–Al121–F111": 83, "Sc22–F111–Al121": 148}, "imaginary_wavenumber_per_cm": 158, "stiff_vibrations_per_cm": [1397, 1442, 3015, 3122, 3158], "bonded_neighbours_Å": {"Sc22": "F97 1.97, F91 2.00, F67 2.01, F96 2.06, F95 2.10, F111 2.11", "Sc23": "F98 1.99, F99 2.00, F70 2.06, F92 2.09, F97 2.11, C127 2.24", "F111": "Al121 1.82, Sc22 2.11", "Al121": "F115 1.81, F111 1.82, C123 1.92, H129 1.95, Cl122 2.29", "C127": "H130 1.09, H128 1.09, H129 1.10, Sc23 2.24"}, "bader_charges_e": {"Sc22": 2.29, "Sc23": 2.2, "F111": -0.86, "Al121": 2.49, "C127": -0.43}, "gap_eV": {"r²SCAN+rVV10": 2.8, "HSE06-D3(BJ)": 4.06}, "dipole_e_Å": 0.57, "other_bonds_since_the_reactants": "Sc29–Cl122, F115–Al121 and Al121–H129 formed"}, {"state": "the path's end", "is": "a minimum", "energy_eV": -1.8, "lengths_Å": {"C127–Sc23": 2.21, "Al121–F111": 1.76, "Al121–C127": 3.14, "F111–Sc22": 2.14}, "stiff_vibrations_per_cm": [1432, 1442, 2971, 3029, 3065], "bonded_neighbours_Å": {"Sc22": "F97 1.96, F67 2.00, F91 2.00, F96 2.06, F95 2.11, F111 2.14", "Sc23": "F98 2.01, F99 2.02, F92 2.08, F97 2.09, F70 2.11, C127 2.21", "F111": "Al121 1.76, Sc22 2.14", "Al121": "F111 1.76, F115 1.76, C123 1.92, Cl122 2.23", "C127": "H130 1.10, H129 1.10, H128 1.10, Sc23 2.21"}, "bader_charges_e": {"Sc22": 2.29, "Sc23": 2.19, "F111": -0.87, "Al121": 2.51, "C127": -0.53}, "gap_eV": {"r²SCAN+rVV10": 2.46, "HSE06-D3(BJ)": 3.73}, "dipole_e_Å": 0.6, "other_bonds_since_the_reactants": "Sc29–Cl122 and F115–Al121 formed"}, {"state": "the surface after the step", "is": "a minimum", "lengths_Å": {"C127–Sc23": 2.17}, "stiff_vibrations_per_cm": [1421, 1427, 2983, 3055, 3062], "bonded_neighbours_Å": {"Sc22": "F97 1.92, F67 1.93, F91 2.01, F96 2.02, F95 2.03", "Sc23": "F99 2.03, F98 2.04, F92 2.05, F97 2.15, F70 2.20, C127 2.17", "C127": "H130 1.10, H129 1.10, H128 1.10, Sc23 2.17"}, "bader_charges_e": {"Sc22": 2.27, "Sc23": 2.15, "C127": -0.51}, "gap_eV": {"r²SCAN+rVV10": 1.75, "HSE06-D3(BJ)": 2.98}, "band_edges_from_the_vacuum_eV": {"r²SCAN+rVV10": {"highest_filled": -5.88, "lowest_empty": -4.13}, "HSE06-D3(BJ)": {"highest_filled": -6.52, "lowest_empty": -3.54}}, "dipole_e_Å": 0.19}, {"state": "the leaving gas", "is": "a molecule of AlCH₃ClF", "lengths_Å": {"Al121–F111": 1.64}, "bonded_neighbours_Å": {"F111": "Al121 1.64", "Al121": "F111 1.64, C123 1.92, Cl122 2.09"}, "bader_charges_e": {"F111": -0.89, "Al121": 2.44}, "homo_lumo_gap_eV": {"r²SCAN+rVV10": 6.89, "HSE06-D3(BJ)": 7.41}}]}, "structures": {"about": "Positions in Å of the reacting groups and the atoms that hold them, with the vacuum along +z. The minima and saddles are r²SCAN+rVV10's. The slab is periodic in its plane, so two bonded atoms may be printed a cell apart.", "the path's start": "Sc22 10.23 5.01 16.22; Sc23 8.83 1.24 15.88; Sc29 13.99 3.81 15.94; F67 10.02 5.36 14.23; F70 8.62 1.26 13.94; F91 12.08 4.48 15.70; F92 10.77 0.54 15.62; F95 10.84 7.00 16.40; F96 8.29 5.70 16.47; F97 9.44 3.22 15.71; F98 6.99 1.85 16.26; F99 8.26 -0.65 16.11; F111 10.75 4.12 17.98; F115 12.28 1.00 17.95; Al121 11.44 2.53 18.84; Cl122 13.58 3.55 18.35; C123 11.67 2.62 20.76; H124 10.78 2.29 21.30; H125 12.50 2.00 21.08; H126 11.90 3.64 21.09; C127 9.74 1.67 18.16; H128 8.84 2.26 18.34; H129 10.22 1.87 17.21; H130 9.66 0.61 18.39", "the saddle": "Sc22 10.22 4.99 16.21; Sc23 8.82 1.19 15.99; Sc29 14.02 3.83 15.92; F67 10.03 5.29 14.23; F70 8.75 1.37 13.94; F91 12.09 4.46 15.74; F92 10.79 0.57 15.69; F95 10.85 6.98 16.39; F96 8.30 5.71 16.45; F97 9.45 3.20 15.85; F98 6.94 1.81 16.15; F99 8.24 -0.72 15.89; F111 10.84 4.05 18.00; F115 12.22 1.15 17.91; Al121 11.66 2.63 18.79; Cl122 13.71 3.60 18.43; C123 11.45 2.51 20.69; H124 10.40 2.56 20.99; H125 11.84 1.55 21.06; H126 11.99 3.30 21.21; C127 9.36 1.35 18.16; H128 8.65 1.79 18.86; H129 10.04 2.14 17.82; H130 9.89 0.51 18.61", "the path's end": "Sc22 10.22 4.97 16.20; Sc23 8.86 1.21 16.04; Sc29 14.04 3.83 15.92; F67 10.06 5.29 14.23; F70 8.74 1.35 13.94; F91 12.12 4.49 15.80; F92 10.80 0.55 15.65; F95 10.84 6.97 16.40; F96 8.30 5.69 16.45; F97 9.50 3.18 15.83; F98 6.97 1.86 16.12; F99 8.25 -0.71 15.89; F111 10.79 3.91 17.97; F115 12.11 1.20 17.87; Al121 11.75 2.67 18.77; Cl122 13.75 3.62 18.46; C123 11.39 2.43 20.64; H124 10.32 2.38 20.86; H125 11.83 1.49 21.01; H126 11.82 3.24 21.23; C127 9.05 1.17 18.25; H128 8.08 0.71 18.50; H129 9.04 2.13 18.77; H130 9.79 0.52 18.72"}, "notes_on_the_results": {"doubts": ["The path's start lies 0.44 eV above the adsorbed complex. No path up to it was converged, so a higher saddle may lie there.", "In the adsorbed complex, from which the barrier counts, the gas is bonded to Sc29 and F115 and not to the reacting site. In r²SCAN+rVV10 0.44 eV of that value is its move from there to the path's start.", "This path leaves the surface 0.50 eV above its lowest form, so its reaction energy, and any rise to its products, overstate what the exchange has to cost."]}, "run_times": ["search for a molecule's low forms with the learned potential OrbMol-v2, 2 runs (7 to 10 atoms): 16 to 21 s each on 8 vCPUs (AMD EPYC).", "search for the step's paths with the learned potential PET-MAD and D3(BJ) (130 atoms): 6,452 s on 16 vCPUs (AMD EPYC).", "r²SCAN+rVV10 relaxation in our DFT code, with the learned potential PET-MAD choosing the steps, 12 runs (120 to 130 atoms): 54 to 368 s each on 16 vCPUs (AMD EPYC, AMD EPYC 9755, Intel Xeon).", "r²SCAN+rVV10 single point in our DFT code, with a search for lower electronic states, 15 runs (120 to 130 atoms): 88 to 673 s each on 16 vCPUs (AMD EPYC, AMD EPYC 9755, Intel Xeon).", "r²SCAN+rVV10 relaxation of a molecule in our DFT code, with the learned potential PET-MAD choosing the steps, 3 runs (7 to 10 atoms): 19 to 40 s each on 8 vCPUs (AMD EPYC, Intel Xeon).", "r²SCAN+rVV10 single point of a molecule in our DFT code, with a search for lower electronic states, 5 runs (7 to 10 atoms): 25 to 63 s each on 8 vCPUs (AMD EPYC, AMD EPYC 9755).", "r²SCAN+rVV10 search for saddles and their ends in our DFT code, with the learned potential PET-MAD choosing the steps (130 atoms): 1,767 s on 16 vCPUs (AMD EPYC).", "rev-vdW-DF2 single point of a molecule in our DFT code, with a search for lower electronic states, 4 runs (7 to 10 atoms): 18 to 69 s each on 8 vCPUs (AMD EPYC, Intel Xeon).", "RPBE single point of a molecule in our DFT code, with a search for lower electronic states, 4 runs (7 to 10 atoms): 11 to 41 s each on 8 vCPUs (AMD EPYC, Intel Xeon).", "HSE06-D3(BJ) single point of a molecule in our DFT code, with a search for lower electronic states, 4 runs (7 to 10 atoms): 32 to 90 s each on 8 vCPUs (AMD EPYC, Intel Xeon).", "ωB97M-V single point of a molecule in our DFT code, with a search for lower electronic states, 2 runs (7 to 10 atoms): 50 to 192 s each on 8 vCPUs (AMD EPYC, Intel Xeon).", "rev-vdW-DF2 single point in our DFT code, with a search for lower electronic states, 3 runs (120 to 123 atoms): 55 to 151 s each on 16 vCPUs (AMD EPYC, AMD EPYC 9755, Intel Xeon).", "RPBE single point in our DFT code, with a search for lower electronic states, 3 runs (120 to 123 atoms): 38 to 135 s each on 16 vCPUs (AMD EPYC, AMD EPYC 9755, Intel Xeon).", "HSE06-D3(BJ) single point in our DFT code, with a search for lower electronic states (120 atoms): 437 s on 16 vCPUs (AMD EPYC).", "ωB97M-V single point in our DFT code, with a search for lower electronic states (120 atoms): 2,180 s on 16 vCPUs (Intel Xeon).", "rev-vdW-DF2 single points on 4 structures in our DFT code, with a search for lower electronic states (130 atoms): 602 s on 16 vCPUs (Intel Xeon).", "RPBE single points on 4 structures in our DFT code, with a search for lower electronic states (130 atoms): 434 s on 16 vCPUs (AMD EPYC 9755).", "HSE06-D3(BJ) single points on 4 structures in our DFT code, with a search for lower electronic states (130 atoms): 1,992 s on 16 vCPUs (AMD EPYC).", "ωB97M-V single points on 4 structures in our DFT code, with a search for lower electronic states (130 atoms): 5,904 s on 16 vCPUs (AMD EPYC).", "r²SCAN+rVV10 force constants by finite differences in our DFT code, 5 runs (120 to 130 atoms): 1,203 to 3,906 s each on 16 vCPUs (AMD EPYC, Intel Xeon).", "r²SCAN+rVV10 force constants by finite differences in our DFT code, 2 runs (7 to 10 atoms): 271 to 736 s each on 8 vCPUs (Intel Xeon).", "search for bound states with the learned potential PET-MAD and D3(BJ) (130 atoms): 485 s on 16 vCPUs (AMD EPYC).", "search for low forms with the learned potential PET-MAD and D3(BJ), 2 runs (116 to 123 atoms): 1,064 to 2,608 s each on 16 vCPUs (AMD EPYC, Intel Xeon).", "search for low forms with the learned potential PET-MAD and D3(BJ), 2 runs (116 to 120 atoms): 1,873 to 3,007 s each on 32 vCPUs (AMD EPYC).", "HSE06-D3(BJ) single point in our DFT code, with a search for lower electronic states, 2 runs (120 to 123 atoms): 21 to 24 s each on one H100.", "ωB97M-V single point in our DFT code, with a search for lower electronic states (120 atoms): 54 s on one H200.", "ωB97M-V single point in our DFT code, with a search for lower electronic states (123 atoms): 57 s on one H100.", "r²SCAN+rVV10 relaxation of a molecule in our DFT code, with the learned potential OrbMol-v2 choosing the steps, 2 runs (7 to 10 atoms): 19 to 20 s each on 16 vCPUs (AMD EPYC).", "a run of our DFT code that needed more memory, 2 runs (7 to 10 atoms): 33 to 47 s each on 8 vCPUs (AMD EPYC).", "ωB97M-V single point of a molecule in our DFT code, with a search for lower electronic states, 2 runs (7 to 10 atoms): 16 to 17 s each on one H200."]}